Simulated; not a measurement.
{"formula": "Ca3LaBi3", "space_group": "P2_13", "property": "refractive index and optical absorption", "method": {"name": "r²SCAN with spin–orbit coupling, by independent particles, with the shift that would give HSE06's gap without the coupling, and without excitons, local fields or phonons", "program": "dft", "known_error": "In our tests it missed 15 measured gaps of compounds of Tl, Pb or Bi by 0.4 eV on average, mostly too low, and eight refractive indices were 4% too high."}, "notes": ["Each transition is smeared by 0.1 eV, which limits how well an onset is placed.", "The remaining notes are on the crystal's structure and ground state.", "The ground state's band edges weren't searched for again with spin–orbit coupling, so its gap with that may be too wide. The ground state's two gaps alone don't show whether spin–orbit coupling has inverted the bands.", "Without spin–orbit coupling, the gap in r²SCAN+rVV10 of a compound of Pb, Bi or Po can be far wider than the real one, as it is in PbTe and Bi₂Te₃.", "With spin–orbit coupling a gap in r²SCAN+rVV10 is usually too narrow, unless the bands are inverted, so it needn't be nearer the real one than the gap without."], "caution": "Some of these results are doubtful; see the notes after them.", "values": {"refractive_index_at_long_wavelengths": 3.81, "electronic_permittivity": 14.5, "refractive_index_at_589_nm": 3.78, "abbe_number": null, "onset_of_direct_absorption_at_1_per_μm_eV": 0.72, "onset_above_band_gap_eV": 0.13, "onset_of_direct_absorption_at_10_per_μm_eV": 1.3, "direct_absorption_at_589_nm_per_μm": 41, "efficiency_of_an_ideal_solar_cell_0.5_μm_thick_by_direct_absorption_percent": 17.1}, "structure": {"cell": {"a": 9.691}, "sites": [["Ca", "4a", 0.0712, 0.0712, 0.0712], ["Ca", "4a", 0.5744, 0.5744, 0.5744], ["Ca", "4a", 0.8209, 0.8209, 0.8209], ["La", "4a", 0.3189, 0.3189, 0.3189], ["Bi", "12b", 0.0025, 0.7496, 0.123]], "relaxed_in": "r²SCAN+rVV10", "starting_structure": "a guess, made by putting other elements into another crystal's structure, and relaxing or resizing it with learned potentials"}, "ground_state": {"method": "r²SCAN+rVV10", "program": "dft", "energy_above_hull_meV_per_atom": 0, "magnetic_order": "none"}, "notes_on_the_results": {"notes": ["Every transition is moved up by 0.15 eV, which without the coupling would make the least direct gap 1.11 eV, as in HSE06. The coupling narrows r²SCAN's least direct gap by 0.48 eV, to 0.48 eV, which the shift makes 0.63 eV. It narrows r²SCAN's band gap by 0.47 eV, and the same change turns the 1.06 eV in HSE06 into 0.59 eV.", "Up to 8 eV, the mean ε₂, smoothed by 0.1 eV, has a peak of 14 at 2.1 eV.", "Light of 589 nm lies above the direct gap, so the index there is the real part of a complex one, which we haven't tested and which can change fast with the wavelength. The index doesn't rise from 656 nm to 486, where it is 4.06 and 3.44, so it has no Abbe number.", "Sunlight (AM1.5G) offers 62.9 mA/cm² above the band gap of 0.59 eV, of which a film 500 nm thick on a mirror, with no reflection at its front, absorbs 58.6. With only the radiative loss of a perfect absorber with that gap, a film's efficiency would be 17.1%.", "Without the coupling, by the same functional and shift, absorption would reach 1 per μm at 1.12 eV, which is 0.06 eV above its band gap of 1.06 eV; at 589 nm the absorption would be 39 per μm and the index 4.21; a film's efficiency would be 30.1%.", "The coupling could be strong enough here to have inverted the bands, which this crystal's symmetry wouldn't show. If it has, this isn't an ordinary insulator's spectrum. r²SCAN misplaces the f levels of La, so the transitions from or to them are unreliable."]}, "run_times": {"this_property": ["r²SCAN single point, 2 runs (28 atoms): 24 s (3×3×3 k-mesh) and 52 s (54 k-points) on 4 vCPUs (AMD EPYC).", "r²SCAN single point with band energies, 2 runs (28 atoms, 32 k-points): 23 s (bands at 9 k-points) and 24 s (bands at 16 k-points) on 16 vCPUs (AMD EPYC).", "HSE06 single point with band energies, 2 runs (28 atoms, 3×3×3 k-mesh): 58 s (bands at 1 k-point) and 60 s (bands at 3 k-points) on 32 vCPUs (AMD EPYC).", "r²SCAN+SOC single point with band energies (28 atoms, 3×3×3 k-mesh, with a search for the band edges over many further k-points): 76 s on 16 vCPUs (AMD EPYC).", "r²SCAN+SOC ground state and band symmetries (28 atoms, 4×4×4 k-mesh): 9.6 min on 16 vCPUs (AMD EPYC).", "r²SCAN+SOC single point with independent-particle optics (28 atoms, 32 k-points, 864-point k-mesh for the optics, 874 bands): 27 min on 16 vCPUs (AMD EPYC).", "r²SCAN single point with independent-particle optics (28 atoms, 32 k-points, 864-point k-mesh for the optics, 437 bands): 3.4 min on 16 vCPUs (AMD EPYC).", "r²SCAN single point with independent-particle optics (28 atoms, 54 k-points, 437 bands, k·p interpolation between the k-points): 5.4 min on 4 vCPUs (AMD EPYC).", "Together these used 13 vCPU-hours."]}}